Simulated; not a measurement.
{"material": "amorphous W₅₉Mo₃₁B₁₀", "nominal_atomic_percent": {"B": 10.0, "Mo": 31.0, "W": 59.0}, "how_its_cells_were_made": "The learned potential PET-MAD-S 1.6 cooled 6 melts of about 100 atoms (starting temperature 4500 K) at 120 K/ps, with its pressure corrected to DFT's, to 45% of their starting temperature, and then to 300 K in a few ps. VASP, in r²SCAN at one k-point, without spin, then relaxed each glass's atoms and volume at 0 K. So fast a quench leaves more disorder than a real glass has, and the composition may really crystallise or unmix.", "cell": "Number 6 of 6. One cell's values scatter about the glass's.", "atoms_in_the_cell": {"B": 10, "Mo": 31, "W": 59}, "structure": {"method": "A learned potential's quench, relaxed in r²SCAN by VASP.", "cubic_cell_side_angstrom": 11.519, "positions_angstrom": {"B": [[0.09, 8.05, 10.64], [7.93, 9.73, 2.81], [7.75, 1.59, 3.87], [9.74, 8.39, 10.38], [0.44, 4.52, 6.86], [5.79, 7.54, 6.41], [2.63, 10.15, 2.81], [3.38, 10.22, 7.09], [10.18, 3.75, 2.84], [7.66, 5.27, 8.96]], "Mo": [[3.1, 11.03, 4.86], [8.92, 7.19, 8.51], [6.39, 5.47, 3.82], [10.01, 11.16, 2.22], [11.18, 3.01, 10.03], [0.1, 7.21, 4.45], [1.51, 4.46, 0.29], [7.21, 0.2, 10.59], [4.03, 0.29, 10.61], [8.96, 1.62, 8.76], [7.18, 5.72, 6.6], [3.71, 8.05, 7.39], [2.33, 3.32, 6.32], [1.28, 0.43, 2.58], [3.1, 2.48, 1.61], [8.04, 3.31, 10.46], [1.42, 0.05, 6.99], [3.37, 3.1, 10.68], [5.82, 4.54, 10.28], [1.98, 6.03, 5.8], [4.17, 4.93, 1.25], [2.58, 8.62, 4.42], [7.07, 8.62, 10.3], [11.33, 0.29, 9.2], [9.71, 8.56, 3.34], [5.68, 9.8, 3.45], [8.26, 3.87, 4.23], [11.01, 6.05, 10.18], [10.85, 4.3, 5.03], [6.93, 3.44, 7.85], [5.72, 2.19, 0.46]], "W": [[5.45, 10.26, 8.82], [6.9, 4.75, 1.29], [3.78, 4.5, 4.08], [5.53, 3.21, 5.73], [9.72, 4.5, 7.99], [11.45, 10.07, 11.37], [10.25, 7.52, 0.93], [9.27, 6.46, 5.47], [2.33, 10.32, 9.11], [5.31, 9.79, 6.01], [0.06, 5.57, 2.09], [1.37, 4.59, 8.78], [5.37, 6.92, 0.11], [7.19, 0.24, 2.11], [7.35, 8.09, 4.6], [7.04, 0.28, 7.36], [5.58, 1.78, 9.27], [8.64, 9.7, 0.57], [11.2, 9.05, 8.65], [9.7, 0.91, 11.37], [8.49, 2.41, 1.73], [11.25, 2.4, 7.27], [4.18, 0.84, 7.12], [5.83, 2.76, 2.92], [1.35, 1.06, 11.23], [3.43, 1.92, 4.25], [1.92, 7.24, 0.28], [2.52, 10.29, 0.59], [9.01, 5.89, 2.76], [1.24, 3.59, 3.37], [7.15, 7.78, 1.85], [0.82, 8.85, 2.23], [8.25, 10.9, 4.73], [8.19, 6.26, 10.93], [8.41, 2.1, 6.09], [4.3, 0.18, 2.27], [1.24, 8.94, 6.55], [3.93, 8.68, 10.31], [5.61, 10.08, 0.5], [11.49, 10.36, 4.49], [4.67, 7.18, 4.36], [10.12, 11.42, 6.71], [9.85, 8.91, 6.2], [10.08, 1.62, 3.94], [1.71, 7.45, 9.02], [4.52, 5.55, 6.53], [2.39, 6.34, 2.88], [0.85, 1.45, 5.01], [5.84, 0.69, 4.77], [2.19, 1.8, 8.78], [4.09, 3.68, 8.18], [11.37, 2.36, 1.46], [3.53, 5.8, 9.93], [7.43, 8.9, 7.22], [3.93, 8.42, 1.91], [8.93, 10.29, 9.21], [11.29, 6.58, 7.24], [5.9, 6.87, 8.71], [9.86, 4.39, 0.45]]}}, "density": {"method": "The volume that VASP's r²SCAN gave after the learned potential's quench.", "known_error": "Against 31 measured amorphous metals it was 3% high on average, and its root-mean-square error in a change was 9%.", "g_per_cm3": 15.1}, "resistivity": {"method": "Calculated by the Kubo–Greenwood formula, in r²SCAN without spin, by our plane-wave PAW DFT code, at 500 eV on a shifted 3×3×3 mesh. The formula's delta function is broadened to a half-width of 0.1 eV at 1/e of its height. The conductivity is averaged over the axes. The structure is VASP's relaxed one, with no thermal motion, so the temperature enters only by the Fermi function. Spin–orbit coupling, localisation beyond the cell, and a real sample's impurities, voids and surfaces are left out.", "known_error": "It narrowly missed our bar on 93 measured amorphous metals with under 40% of Mn, Fe and Co. It was about 10% low on average, and the root-mean-square error of the logarithm was 26% (32% among films), against 53% for one constant. By a split made afterwards, the 71 that are based on transition metals give 21% against 28%, with 83% of clearly different pairs in the right order, where our bar is 85%. All ten that measure over 300 µΩ cm came out at 0.4 to 0.7 of that. Only one of the 93 held nitrogen, and none was a boride or phosphide of an early transition metal.", "cautions": ["Some of these results are doubtful; see the notes after them."], "at_300_k_microohm_cm": 145.0, "at_other_broadenings_microohm_cm": {"0.05 eV": 165.0, "0.2 eV": 139.0, "0.4 eV": 130.0}, "notes_on_the_results": {"cautions": ["In this cell, Bragg reflections are stronger than in most of our glasses, and such partial order can lower the resistivity.", "In this cell, the program found no broadening at which the conductivity is level at 300 K.", "Among the checked alloys that were calculated at 100 to 200 µΩ cm, one constant did as well as this method (22%), so a small difference from another such alloy may not be real."]}}, "density_of_states": {"method": "Our sums over the same levels, in r²SCAN without spin, by our plane-wave PAW DFT code, each broadened by exp(−x²/s²) with s = 0.15 eV, and counting both spins.", "known_error": "It wasn't checked against measurements. A measured Sommerfeld coefficient is larger than the bare one, by the electrons' coupling to vibrations and spins.", "at_the_fermi_level_per_ev_and_atom": 0.64}, "run_times": ["r²SCAN ground state and Kubo–Greenwood sums in our DFT code (100 atoms): 230 s on 16 vCPUs (AMD EPYC)."]}